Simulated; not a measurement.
{"formula": "BaSrTi2OSe2F2", "space_group": "I4mm", "property": "plasma frequency and Fermi velocity", "method": {"name": "r²SCAN", "program": "The DFT code and BoltzTraP2 26.3.1", "known_error": "In our tests on 28 metals, its plasma frequencies missed the measured ones by 13% in the median and were mostly too high, most of all in the magnets Fe and FeSn, at 1.7 and 2.6 times the measured."}, "notes": ["BoltzTraP2 interpolated the bands from 554 irreducible k-points. The sums over the Fermi surface are at 300 K, without spin–orbit coupling. The plasma frequency is Drude's, unscreened. All electrons are taken to have one mean free path λ, which isn't calculated. Correlations that make electrons heavier are left out.", "These are the figures of the magnetic order that is given, and can change much with that order.", "The remaining notes are on the crystal's structure and ground state.", "Without a U, r²SCAN can turn an insulating oxide or halide with moments into a metal.", "r²SCAN can give a metal moments that are too large, or that the real one lacks, and can choose the wrong order."], "caution": "Some of these results are doubtful; see the notes after them.", "values": {"plasma_frequency_eV": 1.58, "rms_fermi_velocity_1e5_m_per_s": 3.12, "resistivity_times_mean_free_path_1e-16_ohm_m2": 65.4, "lowest_plasma_frequency_eV": 0.14, "highest_plasma_frequency_eV": 1.93, "resistivity_times_mean_free_path_along_best_axis_1e-16_ohm_m2": 43.8, "resistivity_times_mean_free_path_along_worst_axis_1e-16_ohm_m2": null}, "structure": {"cell": {"a": 4.162, "c": 19.319}, "sites": [["Ba", "2a", 0, 0, 0], ["Sr", "2a", 0, 0, 0.3462], ["Ti", "4b", 0, 0.5, 0.1766], ["O", "2a", 0, 0, 0.1775], ["Se", "2a", 0, 0, 0.5847], ["Se", "2a", 0, 0, 0.769], ["F", "4b", 0, 0.5, 0.4171]], "relaxed_in": "r²SCAN", "starting_structure": "a calculated one from the Open Quantum Materials Database"}, "ground_state": {"method": "r²SCAN", "program": "dft", "energy_above_hull_meV_per_atom": 70, "magnetic_order": "antiferromagnetic"}, "notes_on_the_results": {"notes": ["The plasma frequency is 1.93 eV in the ab plane and 0.14 along c, with a root mean square of 1.58. On their own k-mesh, these sums have 0.18 states per eV and atom at the Fermi level.", "The resistivity times λ is 43.8 × 10⁻¹⁶ Ω m² in the ab plane and 4200 along c, with a harmonic mean of 65.4. A product of over 999 isn't given as a value, since it is only rough, and the k-mesh's noise can make it far too low.", "A plasma frequency under 0.2 eV may be mostly the k-mesh's noise."]}, "run_times": {"this_property": ["r²SCAN single point with band energies, 5 runs (9 atoms, 576 k-points, spin-polarised): from 21 s (bands at 98 k-points) to 73 s (bands at 320 k-points) on 16 vCPUs, summing to 3.5 min.", "BoltzTraP2, band interpolation and Boltzmann transport, 3 runs (9 atoms, 6 bands): from 3 s (98 irreducible k-points) to 5 s (554 irreducible k-points) on 4 vCPUs (AMD EPYC), summing to 12 s.", "Together these used 56 vCPU-minutes."]}}